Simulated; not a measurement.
{"formula": "Y5Nb2O12", "space_group": "C2/m", "property": "a calculation that gave no result", "of": {"calculation": "the phonons' Boltzmann equation", "settings": {"functional": "r2SCAN", "temperature": 300, "grain": 100}}, "method": {"name": "the phonons' Boltzmann equation, for the crystal as relaxed in r²SCAN", "program": "dft"}, "notes": ["The remaining notes are on the crystal's structure and ground state.", "r²SCAN can choose the wrong magnetic order, or give one to a crystal that really has none."], "caution": "The crystal's structure or ground state is in some doubt; see the notes after the results.", "structure": {"cell": {"a": 12.322, "b": 5.88, "c": 7.391, "beta": 107.58}, "sites": [["Y", "2a", 0, 0, 0], ["Y", "4i", 0.3021, 0, 0.1372], ["Y", "4i", 0.3095, 0, 0.6753], ["Nb", "4h", 0, 0.2369, 0.5], ["O", "4i", 0.0007, 0, 0.3043], ["O", "4i", 0.4993, 0, 0.6903], ["O", "8j", 0.1541, 0.2509, 0.074], ["O", "8j", 0.1652, 0.2652, 0.5846]], "relaxed_in": "r²SCAN", "starting_structure": "a calculated one from the Alexandria database"}, "ground_state": {"method": "r²SCAN", "program": "dft", "energy_above_hull_meV_per_atom": 17, "magnetic_order": "antiferromagnetic"}, "notes_on_the_results": {"notes": ["The conductivity isn't settled, since in 2 of the first 2 pairs of displaced supercells the electrons settled with other magnetic moments than the crystal's at rest.", "The remaining notes are on the crystal's structure and ground state.", "Where a spin is spread over several atoms, as here, the gap in r²SCAN was typically about half of HSE06's in our tests."]}, "run_times": {"this_calculation": ["Drawing of randomly displaced supercells: 3 s on 4 vCPUs (AMD EPYC).", "r²SCAN single point, 4 runs (spin-polarised): from 91 s (114 atoms, 2×2×2 k-mesh) to 2.0 min (190 atoms, 4 k-points) on 16 vCPUs (AMD EPYC), summing to 6.9 min.", "Together these used 1.8 vCPU-hours."]}}